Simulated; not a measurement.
{"property": "formation energy and charge levels of a defect in a 2D semiconductor or insulator", "host": "monolayer WS₂ (2H)", "formula": "WS2", "defect": "Te on a site of S beside Te on a site of S across the layer", "symbol": "Te_S–Te_S(across)", "series": ["Atoms on a site of S, beside another of the same across the layer, in monolayer WS₂, with what is put in changing", "Monolayers with Te on the site of an anion beside Te on the site of an anion across the layer, with the host changing"], "method": "Plane-wave PAW DFT in our DFT code, on a free-standing monolayer that repeats only in its plane, with no symmetry and no vibrations. r²SCAN+rVV10 made 67 rough relaxations in a cell of 48 sites at one k-point, from different sites, remade bonds, random moves and net spins, and from the lowest neutral shapes among 120 relaxations in a learned potential. The search had no starts from the learned potential PET-MAD. In 3,051 other cases its starts gave a neutral form over 0.1 eV (4% of a typical gap) below the other first starts' in 1.0%, and such a form of another defect in 2.4%. That test covered only neutral states. r²SCAN+rVV10 relaxed the lowest few at each charge in the main cell of 108 sites at Γ, and HSE06, which has no dispersion here, relaxed the lowest few of those, and each charge's shape at the next. r²SCAN+rVV10 also tried HSE06's lowest. rev-vdW-DF2 relaxed only r²SCAN+rVV10's lowest, or failing that HSE06's. Each of these three functionals has its own lattice, which is held. Forces were brought under 0.025 eV/Å. The charges from −2 to +2 were tried. The screened hybrid is a single point on HSE06's structure. It is r²SCAN with a share of exact exchange that follows the sheet's calculated screening, from 7% at short range to 100% at long range. Spin–orbit coupling is only in the values that name it, which are single points with any moment along the normal. Each listed charge's lowest state in the main cell was tested by our DFT code's search for lower electronic states. A charged cell is corrected to a lone defect by our own form of the dielectric-slab correction (after Komsa and others, Phys. Rev. X 4, 031044), with r²SCAN+rVV10's static polarisabilities and the far atoms' potentials.", "lab_check_and_known_error": "This kind missed its lab check for levels, sites and ionisation energies, and passed it for the type of doping. The levels were measured by tunnelling in Mo and W dichalcogenides on substrates, while these sheets are free, and are themselves uncertain by 0.1 to 0.35 eV. With spin–orbit shifts added, HSE06's one-electron levels missed 21 measured depths by 0.30 eV on average (14% of the gap, against a mark of 10%), mostly by being shallower, and ordered 87% of clearly different pairs rightly. Its charge transition levels missed 12 by 0.29 eV (15%), the screened hybrid's by 0.27 (14%), and both ordered only 55% rightly. HSE06 had the measured type of doping in 24 of 26 cases, and the site, shape or spin in 10 of 14, some of them measured on thicker crystals, and two hosts' ionisation energies missed by 3% on average. Before doubtful measurements were set aside those were 25 of 29, 10 of 15 and, for three hosts, 6%. No formation energy was checked against a measurement. In r²SCAN+rVV10, and mostly in Mo and W dichalcogenides, a cell about twice as large moved formation energies and levels by 0.02 eV on average (under 1% of the mean energy or gap), though a shallow carrier's can move by 0.2. In that functional VASP repeated 49 formation energies to 0.02 eV on average (0.7% of their mean size), and 99 levels to under 0.01 eV (0.3% of the gap). In 59 cases from across this kind, a search with three times the starts found an HSE06 state that was over 0.1 eV lower (4% of a typical gap) at 10 of 195 charges, by up to 0.85 eV, though at none in a Mo or W dichalcogenide.", "definitions": "A defect counts as named while its guests stay near their sites and no other atom leaves its own by most of a bond. Other defects of the same atoms, such as swaps, weren't searched in full. Charge transition levels are thermodynamic, between the lowest shapes and spins found at each charge, and include the weakly screened energy of charging a sheet in vacuum. Of the band gaps, only the screened hybrid's and G₀W₀'s have that energy too, so a level just beyond another method's edge (a negative depth) can be inside a free sheet's gap. The screened hybrid's depths can be a few tenths of an eV too large, as its gap is mostly wider than G₀W₀'s and lacks spin–orbit coupling. A substrate or a dielectric would narrow the gap, and make donors and acceptors shallower. A carrier spreads over the cell if its mean weight on the outer half of the atoms is over 60% of that on all. A charge that is only such a carrier isn't counted, and a method that doesn't hold a charge has no value for its levels. A defect that is positive at mid-gap acts as a donor, and one that is negative as an acceptor, while a neutral one may still be a deep trap. There two charges are given where a level lies within 0.1 eV, and a neutral defect's spread carrier counts as given up. The screening length is 2π times the in-plane polarisability. One-electron levels are Kohn–Sham eigenvalues above that method's valence band, aligned by the far atoms with no charge correction. They're among the ten bands on either side of the last filled one, less those that spread over the cell. Without spin or spin–orbit coupling each holds two electrons. HSE06's solid reservoirs have r²SCAN+rVV10's cells, which are scaled to its own minimum unless they hold layers, chains or molecules. In a limit that is rich in one of the host's elements, the monolayer sets the other's, and no further compound is considered. A method in which the monolayer is unstable against its elements has no such limits. Heights count from the bent sheet, and nearest atoms are in Å from the defect's middle, with z along the normal. Moments are Hirshfeld's. A small v is a vacancy.", "notes": ["At the charge +2, r²SCAN+rVV10 didn't hold a further hole at the defect.", "At the charge +1, HSE06 didn't hold a further hole at the defect.", "At the charge -1, r²SCAN+rVV10 didn't hold a further electron at the defect.", "At the charge -2, r²SCAN+rVV10 didn't hold a further electron at the defect."], "host_values": {"lattice_constants_Å": {"HSE06": [3.159], "r²SCAN+rVV10": [3.17], "rev-vdW-DF2": [3.173]}, "bonds_in_HSE06_Å": {"W–S": [2.4]}, "band_gap_eV": {"HSE06": 2.36, "screened hybrid": 2.93, "r²SCAN+rVV10": 1.97, "rev-vdW-DF2": 1.86, "r²SCAN+rVV10 with spin–orbit coupling": 1.71, "G₀W₀ from r²SCAN, on HSE06's structure": 2.7}, "valence_band_from_the_vacuum_eV": {"HSE06": -6.11, "screened hybrid": -6.43, "r²SCAN+rVV10": -5.95, "rev-vdW-DF2": -5.93, "r²SCAN+rVV10 with spin–orbit coupling": -5.72}, "static_screening_length_in_r²SCAN+rVV10_Å": 37.7, "formation_energy_eV_per_formula_unit": {"HSE06": -2.74, "r²SCAN+rVV10": -2.55, "rev-vdW-DF2": -2.49}}, "formation_energy_when_neutral_eV": {"from solid Te (P3_121) and α-S": {"HSE06": 2.6, "r²SCAN+rVV10": 2.8, "rev-vdW-DF2": 2.74}, "on the two limits": "They are lower bounds, since a guest's own compounds with the host's elements may form first, which can raise them by several eV.", "W-rich, with Te from solid Te (P3_121)": {"HSE06": -0.14, "r²SCAN+rVV10": 0.25, "rev-vdW-DF2": 0.25}, "S-rich, with Te from solid Te (P3_121)": {"HSE06": 2.6, "r²SCAN+rVV10": 2.8, "rev-vdW-DF2": 2.74}}, "energy_to_part_it_into_its_two_neutral_defects_eV": {"HSE06": -0.05, "r²SCAN+rVV10": -0.05, "rev-vdW-DF2": -0.06}, "charge_with_the_Fermi_level_at_mid_gap": {"HSE06": "0", "screened hybrid": "0", "r²SCAN+rVV10": "0", "rev-vdW-DF2": "0"}, "charges_stable_within_the_gap": {"HSE06": [0], "screened hybrid": [0]}, "charge_transition_levels": [], "agreement_of_the_methods": "HSE06, r²SCAN+rVV10 and rev-vdW-DF2 agree on the sign of the formation energy from the elements, and span 0.20 eV, or 7% of the largest. HSE06, screened hybrid, r²SCAN+rVV10 and rev-vdW-DF2 agree on its charge at mid-gap.", "states": [{"charge": 0, "method": "HSE06", "net_spin_μB": 0, "structure": "One Te lies 0.34 Å outwards from a site of S, with 3 W at 2.69 Å. One Te lies 0.35 Å outwards from a site of S, with 3 W at 2.69 Å. The two sites are 3.12 Å apart, one above the other. The Te and the other Te are 3.81 Å apart.", "Bader_charges_e": ["Te -0.17", "Te -0.17"], "one_electron_levels_in_the_gap_eV": {"HSE06": [], "r²SCAN+rVV10 with spin–orbit coupling": []}, "nearest_atoms": ["Te 0.00 0.00 1.90", "Te 0.00 0.00 -1.91", "W 0.00 -1.90 0.00", "W -1.65 0.95 0.00", "W 1.65 0.95 0.00", "S 3.21 0.00 1.56", "S -1.60 2.78 1.55", "S -1.60 2.78 -1.56", "S 1.61 -2.77 1.55", "S 1.61 -2.77 -1.56", "S 3.21 0.00 -1.55", "S 1.60 2.78 1.56", "S 1.60 2.78 -1.55", "S -3.21 0.00 1.55", "S -3.21 0.00 -1.56", "S -1.61 -2.77 1.55", "S -1.61 -2.78 -1.56"]}], "run_times": ["r²SCAN+rVV10 single point in our DFT code (48 atoms): 13 s on 4 vCPUs (AMD EPYC).", "r²SCAN+rVV10 rough relaxations of the search, up to eight in turn, in our DFT code, 15 runs (48 atoms): 25 to 871 s each on 4 vCPUs (AMD EPYC 9755).", "relaxations with a learned potential, and not DFT (48 atoms): 7 s on one shared H100.", "r²SCAN+rVV10 single point in our DFT code, 3 runs (108 atoms): 21 to 54 s each on 16 vCPUs (AMD EPYC, AMD EPYC 9755).", "r²SCAN+rVV10 relaxation in our DFT code, 7 runs (108 atoms): 60 to 207 s each on 16 vCPUs (AMD EPYC 9755, Intel Xeon 6975P-C).", "HSE06 single point in our DFT code (108 atoms): 15 s on one H200.", "HSE06 relaxation in our DFT code, 2 runs (108 atoms): 14 to 16 s each on one H100.", "HSE06 search for a lower electronic state in our DFT code (108 atoms): 47 s on one H100.", "r²SCAN+rVV10 search for a lower electronic state in our DFT code (108 atoms): 442 s on 16 vCPUs (AMD EPYC 9755).", "screened hybrid single point in our DFT code (108 atoms): 20 s on one H200.", "screened hybrid single point with a search for a lower electronic state in our DFT code (108 atoms): 32 s on one H100.", "rev-vdW-DF2 single point in our DFT code (108 atoms): 19 s on 16 vCPUs (AMD EPYC).", "rev-vdW-DF2 relaxation with a search for a lower electronic state in our DFT code (108 atoms): 68 s on 16 vCPUs (AMD EPYC 9755).", "r²SCAN+rVV10 spin–orbit single point in our DFT code (108 atoms): 9 s on one H200.", "r²SCAN+rVV10 spin–orbit single point with a search for a lower electronic state in our DFT code (108 atoms): 21 s on one H100."]}